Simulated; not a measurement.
{"formula": "Pt3In0.25Mn0.75", "space_group": "Pm-3m", "property": "random alloy", "of": {"alloy": "Pt3In1-xMnx", "x": 0.75}, "method": {"name": "r²SCAN on a special quasirandom cell of 64 atoms, at 0 K and without the entropy of mixing", "program": "The DFT code, and icet 4.0 for the arrangement", "known_error": "We have no test on such alloys, and in our tests on eight alloys of two metals, the mixing energy missed the measured or fitted one by 17 meV per atom on average, and by 48 in Cu–Au."}, "notes": ["In our tests on metals, r²SCAN made strong magnets' moments 14% too large on average, and gave moments to many that have no magnetic order, which can also shift a mixing energy.", "Spin–orbit coupling is left out, though it is strong on Pt, and can change or remove the moments, and with them the order and any gap.", "The cell holds only 4 In atoms, so it is a rough stand-in for a random alloy.", "The distances are means over each shared site's 12 nearest atoms."], "caution": "Some of these results are doubtful; see the notes after them.", "structure": {"cell": {"a": 3.938}, "sites": [["Pt", "3c", 0, 0.5, 0.5], [{"In": 0.25, "Mn": 0.75}, "1a", 0, 0, 0]], "relaxed_in": "r²SCAN", "starting_structure": "one between the relaxed Pt3In and MnPt3, both begun in the structure of Pt3In, which is a measured one from the Crystallography Open Database"}, "values": {"mixing_energy_meV_per_atom": 6.5, "interaction_parameter_eV_per_shared_site": 0.138, "formation_energy_eV_per_atom": -0.488, "net_spin_moment_μB_per_atom": 0.88, "mean_sizes_of_spin_moments_in_atomic_spheres_μB": {"Pt": 0.17, "Mn": 4.08}, "density_g_per_cm3": 17.82, "volume_Å3_per_atom": 15.26, "volume_above_vegards_law_percent": 0.2, "mean_nearest_neighbour_distances_Å": {"Pt–In": 2.82, "Pt–Mn": 2.77}}, "ground_state": {"method": "r²SCAN", "program": "dft", "energy_above_hull_meV_per_atom": 6}, "notes_on_the_results": {"notes": ["The mixing energy takes the end members on the cell's own k-points, and would be 6.7 meV per atom with them on their usual meshes. In our tests on small cells of metals, the k-points left errors of up to 4 meV per atom in the mixing energy.", "The cell's spins were started in the ferromagnetic order that was found for MnPt3. No other start was tried, so a lower state may exist, and a real alloy's spins may be disordered. The mixing energy is taken from each end member's own lowest state, which for Pt3In has no moments.", "The structure is the supercell's average, in Pt3In's symmetry, and the atoms lie up to 0.07 Å from its sites. A learned potential took the relaxation's first steps, and DFT finished it.", "The formation energy is relative to fcc Pt, antiferromagnetic δ-Mn (lower in r²SCAN than its usual form) and tetragonal In.", "Another structure of this formula, one from Alexandria in space group P4/mmm, lies 4 meV per atom below the crystal, which counts as a tie, and has nearly the same volume."]}, "run_times": {"this_property": ["r²SCAN single point, 20 runs: from 3 s (4 atoms, 500 k-points, light settings) to 55 s (8 atoms, 216 k-points, spin-polarised, light settings) on 4 vCPUs, summing to 4.9 min.", "r²SCAN single point, 2 runs (spin-polarised): 10 s (16 atoms, 256 k-points, light settings) and 23 s (8 atoms, 1,728 k-points) on 16 vCPUs (AMD EPYC).", "r²SCAN single point (64 atoms, 5×5×5 k-mesh, spin-polarised): 1.8 h on 32 vCPUs (AMD EPYC).", "r²SCAN relaxation, 3 runs (4 atoms, 4 steps): from 12 s (9×9×9 k-mesh) to 48 s (3,456 k-points) on 4 vCPUs (AMD EPYC), summing to 74 s.", "r²SCAN relaxation, 2 runs (spin-polarised): 20 s (4 atoms, 3,456 k-points, 4 steps) and 2.0 min (8 atoms, 1,728 k-points, 5 steps) on 16 vCPUs (AMD EPYC).", "r²SCAN relaxation (64 atoms, 60 k-points, spin-polarised, 5 steps): 56 min on 32 vCPUs (AMD EPYC).", "r²SCAN single point with band energies, 2 runs (4 atoms, bands at 140 k-points): 8 s (686 k-points) and 32 s (3,456 k-points, spin-polarised) on 4 vCPUs.", "r²SCAN single point with density of states (4 atoms, 2,000 k-points): 11 s on 4 vCPUs (Intel Xeon).", "r²SCAN+SOC single point with density of states (4 atoms, 2,000 k-points): 18 s on 16 vCPUs (Intel Xeon).", "The learned potential PET-OMat, first guess at the structure, which DFT may not use (4 atoms): 7 s on 4 vCPUs (Intel Xeon).", "The learned potential PET-OMat, relaxations of the shaken end members, with the choice of their supercell (64 atoms): 19 s on 4 vCPUs (AMD EPYC).", "icet and the learned potential PET-OMat, search for a special quasirandom structure, and its relaxation to start DFT from (64 atoms): 17 s on 4 vCPUs (AMD EPYC).", "Together these used 88 vCPU-hours.", "Of these, the runs added for a random alloy's supercell (methods run: r²SCAN, a learned potential) used 88 vCPU-hours.", "A calculation may also rest on runs that weren't added for it.", "Its runs, timed or not, include those on its pure end members."]}}